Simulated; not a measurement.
{"formula": "TaP4S6Cl5", "space_group": "P-1", "property": "spin–orbit splittings at the band edges", "method": {"name": "r²SCAN with spin–orbit coupling", "program": "dft", "known_error": "In our tests on 11 semiconductors with no atom heavier than tellurium, r²SCAN's split-off energies were typically 5% under the measured ones (in Carrier and Wei, arXiv:cond-mat/0403409), while its gaps are usually too narrow, and its spin splittings have had only one test against measurement (Sakano et al., arXiv:1205.3005)."}, "notes": ["The bands, and so the gap, were made self-consistent with spin–orbit coupling, with no atom moved.", "The crystal has an inversion, which with time reversal keeps every level twofold, so no band's spins are split.", "Coordinates of k are in the reciprocal axes of the conventional cell.", "The remaining notes are on the crystal's structure and ground state.", "In a crystal of molecules, the gap in r²SCAN+rVV10 was typically 35 to 45% narrower than by G₀W₀ in our tests."], "values": {"r²SCAN_gap_without_the_coupling_eV": 2.29, "r²SCAN_gap_with_the_coupling_eV": 2.22, "valence_top_at": "near k = (0.04, 0, 0.42)", "conduction_bottom_at": "zone-boundary point k = (0.5, 0, −0.5)", "valence_spin_splitting_meV": 0, "valence_spin_splitting_coefficient_α_eV_Å": 0, "conduction_spin_splitting_meV": 0, "conduction_spin_splitting_coefficient_α_eV_Å": 0}, "structure": {"cell": {"a": 6.772, "b": 10.998, "c": 11.258, "alpha": 101.06, "beta": 95.65, "gamma": 103.7}, "sites": [["Ta", "2i", 0.0168, 0.2644, 0.1427], ["P", "2i", 0.2278, 0.1653, 0.5449], ["P", "2i", 0.4462, 0.8031, 0.5097], ["P", "2i", 0.4448, 0.8749, 0.2283], ["P", "2i", 0.4659, 0.5765, 0.2834], ["S", "2i", 0.2258, 0.3523, 0.641], ["S", "2i", 0.2489, 0.0604, 0.6823], ["S", "2i", 0.2944, 0.8868, 0.3842], ["S", "2i", 0.315, 0.6035, 0.4355], ["S", "2i", 0.391, 0.6721, 0.1503], ["S", "2i", 0.4189, 0.3916, 0.2072], ["Cl", "2i", 0.0127, 0.6935, 0.6477], ["Cl", "2i", 0.0593, 0.5432, 0.8651], ["Cl", "2i", 0.0827, 0.2402, 0.9421], ["Cl", "2i", 0.1713, 0.1014, 0.1711], ["Cl", "2i", 0.3127, 0.8625, 0.9095]], "relaxed_in": "r²SCAN+rVV10", "starting_structure": "a calculated one from the Materials Project"}, "ground_state": {"method": "r²SCAN+rVV10", "program": "dft", "energy_above_hull_meV_per_atom": 3, "magnetic_order": "none"}, "notes_on_the_results": {"notes": ["Without the coupling, neither edge is a threefold level that lies clear of the other bands, so no split-off energy is given."]}, "run_times": {"this_property": ["r²SCAN single point, 2 runs (32 atoms): 7 s (12 k-points) and 61 s (60 k-points) on 16 vCPUs.", "r²SCAN single point with band energies, 2 runs (32 atoms, 12 k-points): 12 s (bands at 45 k-points) and 70 s (bands at 83 k-points) on 16 vCPUs.", "r²SCAN+SOC single point with band energies (32 atoms, 12 k-points, with a search for the band edges over many further k-points): 47 s on 16 vCPUs (Intel Xeon).", "Together these used 53 vCPU-minutes."]}}